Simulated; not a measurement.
{"formula": "Ba2MnF6", "space_group": "I4/mmm", "property": "orbital make-up of the electronic states", "method": {"name": "r²SCAN+U (U = 1.7 eV on Mn), with Löwdin's projections of the states", "program": "our DFT code", "known_error": "In our tests on eleven compounds of Cr to Ni, VASP's U, which acts on other orbitals than our DFT code's, gave the d states 1 to 9 points more of the valence edge, in one made the lowest empty state another band's, and moved the d states' centre up by up to 0.4 eV and the anion's p down by up to 0.6 in the five where those were compared, while another choice of orbitals often changes a share by 10 to 60% of itself."}, "notes": ["Our DFT code projects the states on free atoms' orbitals, made orthogonal by Löwdin's method, and our own script averages over energy, so counts and shares are approximate.", "A shell's centre is the mean energy of the middle 80% of its filled states, over all its element's atoms, and its marks are the means around their 10% and 90% points. Its count includes its share of the bonds, so a formally empty shell has one too.", "What a shell has below the lowest energy that is counted, as in the 2s bands of N, O and F, is left out, so its count can be short.", "Energies are from the valence-band top, and states are counted down to −12 eV, or −17 for Ba 5p. A shell may have gaps between its marks, so its centre is a mean and needn't be a level. Weight in a distant band can pull a mark far out, and the centre too.", "The U lowers the filled states of the shell that it acts on and raises the empty ones, so these figures depend on its size.", "The shares of the highest filled and the lowest empty state are means over any states that are degenerate with them. Those within 0.3 eV can differ, since a flatter band nearby can outweigh that state.", "The empty d shell of Ba is projected on for the shares, and not for the counts.", "The d shell of Ba is wide enough to take in part of the neighbours' states, so its weight in the filled states can be too high.", "These states are calculated without spin–orbit coupling, which would split Ba 5p.", "The remaining notes are on the crystal's structure and ground state.", "In our tests on five chlorides and bromides, the gap in r²SCAN with a U was up to 1.5 eV too narrow. We have tested no fluoride, whose gap may be several eV too narrow.", "r²SCAN+U can choose the wrong magnetic order, or give one to a crystal that really has none."], "caution": "Some of these results are doubtful; see the notes after them.", "values": {"filled_shells": {"Ba 5p": {"electrons_per_atom": 5.9, "centre_eV": -11.69, "lower_mark_eV": -11.9, "upper_mark_eV": -10.8}, "Mn 3d": {"electrons_per_atom": 5.2, "centre_eV": -1.96, "lower_mark_eV": -5.5, "upper_mark_eV": -0.2}, "F 2p": {"electrons_per_atom": 5.8, "centre_eV": -4.26, "lower_mark_eV": -5.7, "upper_mark_eV": -3.3}}, "shares_within_0.3_eV_of_the_valence_band_top_percent": {"Mn 3d": 68, "F 2p": 28, "the rest": 3}, "shares_within_0.3_eV_of_the_conduction_band_bottom_percent": {"Ba 5d": 13, "F 2p": 3, "Mn 3d": 2, "the rest": 82}, "shares_of_the_highest_filled_state_percent": {"Mn 3d": 67, "F 2p": 30, "the rest": 2}, "shares_of_the_lowest_empty_state_percent": {"Ba 5d": 10, "Mn 3d": 2, "F 2p": 1, "the rest": 87}}, "structure": {"cell": {"a": 4.195, "c": 16.146}, "sites": [["Ba", "4e", 0, 0, 0.3456], ["Mn", "2a", 0, 0, 0], ["F", "4c", 0, 0.5, 0], ["F", "4d", 0, 0.5, 0.25], ["F", "4e", 0, 0, 0.1268]], "relaxed_in": "r²SCAN+U (U = 1.7 eV on Mn)", "starting_structure": "a calculated one from the Alexandria database"}, "ground_state": {"method": "r²SCAN+U", "program": "our DFT code", "energy_above_hull_meV_per_atom": 23, "magnetic_order": "antiferromagnetic"}, "notes_on_the_results": {"notes": ["The highest energy at which Ba 5p holds most of the states is −11.36 eV, and the next band begins 4.55 eV above that.", "The rest of the states lies in shells that aren't named, such as most elements' outer s, or in no orbital, as between the atoms. At the conduction-band bottom it is so large that the named shells are a poor description. Most metals' empty p shells aren't projected on, so their neighbours' counts and shares take in part of that weight.", "The remaining notes are on the crystal's structure and ground state.", "Another structure of this formula, one from Alexandria in space group P-3m1, lies 11 meV per atom below the crystal."]}, "run_times": {"this_property": ["Our DFT code, r²SCAN+U single point with density of states, 2 runs (18 atoms, 5×5×5 k-mesh, 10×10×10 k-mesh for the density of states, spin-polarised): 64 to 85 s each on 16 vCPUs (AMD EPYC).", "Of these, the runs added for the analysis of the shells (methods run: r²SCAN+U) used 23 vCPU-minutes.", "Of these, the runs added for the analysis of the band edges (methods run: r²SCAN+U) used 17 vCPU-minutes.", "A calculation may also rest on runs that weren't added for it."]}}